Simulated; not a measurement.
{"formula": "BiCoF6", "space_group": "P-1", "property": "refractive index and optical absorption", "method": {"name": "r²SCAN+U by independent particles, moved to HSE06's gap, without excitons, local fields, phonons or spin–orbit coupling", "program": "dft", "known_error": "We have no test on magnets, and in our tests on 54 other crystals with direct gaps over 1.2 eV, it missed the refractive index measured below the gap by 3% on average."}, "notes": ["In a magnet one shift for all transitions is crude, and those within an ion's own shell, which colour many such crystals, are missing. If p, d or f levels of Bi form a band edge, spin–orbit coupling mixes them, which can brighten a weak or forbidden transition, though not one that parity forbids.", "The onsets share the error of HSE06's gap. In our tests on 44 magnetic insulators of 3d metals, HSE06 missed the measured gap, mostly an edge of absorption, by 0.7 eV on average, and was usually too wide.", "The remaining notes are on the crystal's structure and ground state.", "In our tests on five chlorides and bromides, the gap in r²SCAN with a U was up to 1.5 eV too narrow. We have tested no fluoride, whose gap may be several eV too narrow.", "r²SCAN+U can choose the wrong magnetic order, or give one to a crystal that really has none.", "With a U, an order of the d orbitals can distort a crystal far more than it really does."], "structure": {"cell": {"a": 5.222, "b": 5.241, "c": 5.745, "alpha": 63.33, "beta": 63.3, "gamma": 60.85}, "sites": [["Bi", "1a", 0, 0, 0], ["Co", "1h", 0.5, 0.5, 0.5], ["F", "2i", 0.1308, 0.4212, 0.7293], ["F", "2i", 0.2794, 0.8718, 0.2689], ["F", "2i", 0.4158, 0.7186, 0.7319]], "relaxed_in": "r²SCAN+U (U = 2.3 eV on Co)", "starting_structure": "a calculated one, made by putting other elements into a structure from the Materials Project or the Crystallography Open Database and relaxing it with the learned potential PET-OMat"}, "values": {"refractive_index_at_long_wavelengths": 1.72, "electronic_permittivity": 2.95, "refractive_index_at_589_nm": 1.78, "refractive_index_at_589_nm_by_polarisation": {"at 50° from a": 1.74, "at 29° from c": 1.78, "at 54° from a": 1.82}, "birefringence_at_long_wavelengths": 0.056, "birefringence_at_589_nm": 0.078, "abbe_number": 13, "onset_of_direct_absorption_at_1_per_μm_eV": 3.04, "onset_above_band_gap_eV": 0.1, "onset_of_direct_absorption_at_10_per_μm_eV": 3.15, "direct_absorption_at_589_nm_per_μm": 0, "efficiency_of_an_ideal_solar_cell_0.5_μm_thick_by_direct_absorption_percent": 3.8}, "ground_state": {"method": "r²SCAN+U", "program": "dft", "energy_above_hull_meV_per_atom": 51, "magnetic_order": "antiferromagnetic"}, "notes_on_the_results": {"notes": ["Every transition is moved up by 1.29 eV, which makes the least direct gap 3.04 eV, as in HSE06. The band gap in HSE06 is 2.95 eV, and without phonons nothing is absorbed between the two.", "The transition across r²SCAN+U's least direct gap is weak: its Kane energy 2|p|²/m is 0.15 eV, as a mean over polarisations. No transition at that point up to 3.0 eV higher has a mean Kane energy of 1 eV.", "The polarisations' onsets lie close together: their spread, from where one reaches 1 per μm to where all do, is 0.02 eV.", "Up to 10 eV, the mean ε₂, smoothed, has 5 peaks, of which the lowest in energy and the most prominent are 1.0 at 3.4 eV, 1.2 at 4.3 eV, 1.9 at 5.3 eV and 4.0 at 7.9 eV.", "Sunlight (AM1.5G) offers 2.2 mA/cm² above the band gap of 2.95 eV, of which a film 500 nm thick on a mirror, with no reflection at its front, absorbs 1.6 by direct transitions. With only the radiative loss of a perfect absorber with that gap, a film's efficiency would be 3.8%.", "The remaining notes are on the crystal's structure and ground state.", "The crystal's relaxation began in space group R-3 with 8 atoms in the primitive cell, and didn't keep that symmetry."]}, "run_times": {"this_property": ["HSE06 single point with band energies (16 atoms, 32 k-points, bands at 1 k-point, spin-polarised): 54 s on 16 vCPUs (AMD EPYC).", "r²SCAN+U single point with independent-particle optics, 2 runs (16 atoms, 168 k-points, spin-polarised): 47 s (1 k-point for the optics, 34 empty bands) and 17 min (60 empty bands) on 16 vCPUs (AMD EPYC).", "Together these used 5.0 vCPU-hours."]}}